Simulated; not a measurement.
{"formula": "Ag2HgSnS4", "space_group": "Pmn2_1", "property": "spin–orbit splittings at the band edges", "method": {"name": "r²SCAN with spin–orbit coupling", "program": "dft", "known_error": "In our tests on 11 semiconductors with no atom heavier than tellurium, r²SCAN's split-off energies were typically 5% under the measured ones (in Carrier and Wei, arXiv:cond-mat/0403409), while its gaps are usually too narrow, and its spin splittings have had only one test against measurement (Sakano et al., arXiv:1205.3005)."}, "notes": ["The bands, and so the gap, were made self-consistent with spin–orbit coupling, with no atom moved.", "The remaining notes are on the crystal's structure and ground state.", "r²SCAN+rVV10 puts Cu's and Ag's filled d levels too high, so such a compound's gap is typically 0.6 to 1.1 eV too narrow, and can close."], "caution": "Some of these results are doubtful; see the notes after them.", "values": {"r²SCAN_gap_without_the_coupling_eV": 0.39, "r²SCAN_gap_with_the_coupling_eV": 0.37, "valence_top_at": "Γ", "conduction_bottom_at": "Γ", "valence_spin_splitting_meV": 7, "valence_spin_splitting_coefficient_α_eV_Å": 0.1, "conduction_spin_splitting_meV": 0, "conduction_spin_splitting_coefficient_α_eV_Å": 0.14}, "measured": ["Measured: band gap 1.32 eV (wurtzite-stannite)."], "structure": {"cell": {"a": 8.003, "b": 7.174, "c": 6.772}, "sites": [["Ag", "4b", 0.2545, 0.1692, 0], ["Hg", "2a", 0, 0.647, 0.0154], ["Sn", "2a", 0, 0.3323, 0.5142], ["S", "2a", 0, 0.3208, 0.158], ["S", "2a", 0, 0.6474, 0.6361], ["S", "4b", 0.243, 0.1636, 0.6296]], "relaxed_in": "r²SCAN+rVV10", "starting_structure": "a calculated one from the Materials Project"}, "ground_state": {"method": "r²SCAN+rVV10", "program": "dft", "energy_above_hull_meV_per_atom": 17, "magnetic_order": "none"}, "notes_on_the_results": {"notes": ["r²SCAN's gap with the coupling, 0.37 eV, is well under HSE06's with spin–orbit coupling, 1.02, which can make the spin splittings many times too large.", "Without the coupling, neither edge is a threefold level that lies clear of the other bands, so no split-off energy is given.", "Spins at the valence edge: the band's two branches lie 7.3 meV apart. The edge lies 0.037 Å⁻¹ from Γ, where time reversal makes them meet, and under 1 meV higher than the band there. Near Γ they part by 2αk, with a linear coefficient α of 0.10 eV Å along [0 1 0] and next to nothing across it. The spins keep mostly to one axis, along [1 0 0]. Their component along it makes up 98% of their squared length, with each direction of k weighted by its splitting squared. Rashba's pattern makes up 37% of the spins' squared length, with the same weights.", "Spins at the conduction edge: the band's two branches lie within 1 meV of each other. Near Γ they part by 2αk, with a linear coefficient α of 0.14 eV Å along [1 0 0] and next to nothing across it. The spins keep mostly to one axis, along [0 1 0]. Their component along it makes up 100% of their squared length, with each direction of k weighted by its splitting squared. Rashba's pattern makes up 55% of the spins' squared length, with the same weights."]}, "run_times": {"this_property": ["r²SCAN single point, 2 runs (16 atoms): 19 s (36 k-points) and 35 s (96 k-points) on 4 vCPUs (AMD EPYC).", "r²SCAN single point with band energies (16 atoms, 72 k-points, bands at 93 k-points): 33 s on 16 vCPUs (AMD EPYC).", "r²SCAN single point with band energies (16 atoms, 72 k-points, bands at 4 k-points): 27 s on 4 vCPUs (AMD EPYC).", "r²SCAN+SOC single point with band energies (16 atoms, 48 k-points, with a search for the band edges over many further k-points): 2.2 min on 16 vCPUs (AMD EPYC).", "Together these used 49 vCPU-minutes."]}}